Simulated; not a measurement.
{"title": "Ligand's substitution by a radical, on α-cristobalite SiO₂(101) with 4.9 single silanols per nm²: first Si₂Cl₆ binds at O–H and loses Cl as HCl; and in this step the radical OH replaces the grafted group's Cl, which leaves as a radical", "sort": "ligand's substitution by a radical", "process": "Steps of this sort occur in a plasma's half-cycle of atomic layer deposition. These molecules and this surface are one of many combinations that were calculated for comparison, and need not be a working process.", "equation": "O–Si(SiCl₃)Cl₂* + OH → O–Si(SiCl₃)Cl(OH)* + Cl", "notation": "A star marks what is bound to the surface. The atoms before a grafted atom count the surface's hydrogens that its ligands have taken, and it may be bonded to more. SiCl₃ is trichlorosilyl.", "surface": "α-cristobalite SiO₂(101) with 4.9 single silanols per nm², carrying the product of O–H* + Si₂Cl₆ → O–Si(SiCl₃)Cl₂* + HCl. Its Si atom is bonded to one O of the face's own", "molecules": ["Si₂Cl₆, hexachlorodisilane (HCDS)", "OH, hydroxyl radical"], "series": [{"series": "on α-cristobalite SiO₂(101) with 4.9 single silanols per nm²: first a precursor of Si binds at O–H and loses Cl as HCl; and in this step the radical OH replaces the grafted group's Cl, which leaves as a radical", "what_changes": "the rest of the precursor", "here": "Si₂Cl₆"}, {"series": "on α-cristobalite SiO₂(101) with 4.9 single silanols per nm²: first Si₂Cl₆ binds at O–H and loses Cl as HCl; and in this step the radical R replaces the grafted group's Cl, which leaves as a radical", "what_changes": "the radical R", "here": "OH"}], "method": {"slab": "The slab was cut from the bulk crystal, with two sheets of tetrahedra. Its lowest layers are held at the bulk's places, and their cut bonds are capped with H. Its top was annealed with the learned potential PET-MAD-S 1.6, and r²SCAN+rVV10 then chose among several forms. The cell has r²SCAN+rVV10's own lattice constants. For this record DFT relaxed all but the 40 held atoms of the slab's 118 (Si₃₄H₁₅O₆₄Cl₅), in a periodic cell of 12.86 by 12.86 Å at 99° (1.63 nm²) that is 27.5 Å high. Any DFT that went into making the slab beforehand, as for its lattice constants, was done in our DFT code, another plane-wave PAW code.", "dft": "Plane-wave PAW DFT in VASP 6.6.1, with a cutoff of 500 eV, the Γ point alone, Gaussian smearing of 0.01 eV and a dipole correction. Each gas is one molecule in a box, at the same cutoff. The PAW datasets are VASP's Cl_h, H_GW, O_GW_new and Si, whose projectors are applied in real space on slabs. Structures were converged on r²SCAN+rVV10's own forces, to 0.03 eV/Å unless a doubt says otherwise, by our optimiser, in which a learned potential only chooses the next point. Each energy is then a single point from a fresh start, with its total moment held at a whole number. Where a closed shell on a slab had orbitals that polarise easily, or a narrow gap, a start with opposed moments was tried too, and a triplet if that won, if the gap was narrow or, in r²SCAN+rVV10, if one atom had filled and empty levels close together. A molecule with a small gap was tried at other total moments. Other methods began from r²SCAN+rVV10's moments, and on a slab kept an open shell's total. The lowest state is given, and that search can miss a lower one. The values in HSE06-D3(BJ), rev-vdW-DF2 and RPBE are such single points on r²SCAN+rVV10's structures, and not those methods' own minima or saddles. RPBE has no dispersion term, so can put a state that dispersion binds, as it does a large adsorbed molecule, far too high. Short launches in RPBE start each run, seed its spins, and print the charges of r²SCAN+rVV10's orbitals, which they then hold still. Their energies and forces, of which VASP can warn, aren't used.", "search": "Paths were searched with the potential PET-MAD (PET-MAD-S 1.6, learned from r²SCAN without spin), with D3(BJ) added. From 2 choices of reacting atoms it relaxed 224 poses with the bonds half made, tried to climb from 44 of them to saddles, and drove the bonds from 20 other starts, and found 13 paths, repeats included. 3 of the lowest paths were then tried in DFT. The record gives one that runs downhill from the gas if there is one, and otherwise the lowest, preferring those without side reactions. Each saddle has a negative curvature in DFT, and was followed down on both sides. A lower path, or another reaction altogether, may exist. Any barrier between the gas and the path's start wasn't searched for in DFT.", "clusters": "A value “on a cluster” is the slab's in HSE06-D3(BJ), plus the named method's less HSE06-D3(BJ)'s on H5Cl2O2Si2, which is cut from each structure around the reacting atoms, with H on its 4 cut bonds. A gas is its own cluster. Those runs are PySCF's, all-electron and scalar-relativistic (X2C), with density fitting and no counterpoise correction. The functionals are in x2c-TZVPPall with added diffuse functions, and the VV10 and rVV10 terms are evaluated on densities that were converged without them. CCSD(T) is on restricted Hartree–Fock orbitals in x2c-TZVPPall, with a frozen core, and without the empty natural orbitals that MP2 and HSE06 hardly fill. MP2 adds those orbitals and the step to x2c-QZVPPall with diffuse functions, without extrapolating. Whatever the cluster leaves out, such as most of a molecule's binding by dispersion, stays the hybrid's. As a test of the cut, the change from r²SCAN+rVV10 to HSE06-D3(BJ) in the reaction energy differs by 0.03 eV between cluster and slab, or 5% of that value. In six other cases, ωB97M-V's values on a cluster lay a mean 0.07 eV (6%) from its values on the whole slab in our DFT code, mostly binding more, and 0.19 eV (25%) for one adsorption.", "zero_point_terms": "They are harmonic, from the vibrations of 7 atoms at and around the reacting bonds, with all the others held. Each is for r²SCAN+rVV10's own states, and needn't suit a method whose value is between others. DFT's are from central differences of 0.03 Å, which soften the turning of an X–H, so that a free H₂'s or HF's reads up to about 200i cm⁻¹. "}, "known_errors": ["This sort of step hasn't been checked against measurements. Where 17 of our saddles' energies from the gas were set against experiments, mostly for small molecules on silicon and metals, r²SCAN+rVV10 was off by 0.38 eV on average (70% of their mean size), and too low in 16. On the same structures the error was 0.30 eV (55%) in rev-vdW-DF2, 0.28 eV (51%) in RPBE. These checks, and any counts of repeated searches, are from calculations in our DFT code, another code. On our DFT code's structures for 81 cases, VASP's barriers and energies differed from that code's by a mean 0.016 eV in r²SCAN+rVV10 (1.4% of their mean size), by 0.009 eV or less in HSE06-D3(BJ) and RPBE (under 1%), and by 0.031 eV in rev-vdW-DF2 (3%). In the 38 quickest of 64 cases that were repeated whole, r²SCAN+rVV10's values differed by a median 0.013 eV (1%). But three of those searches ended with another path or site, and had values up to fourfold, or 1.5 eV, apart.", "In 97 random steps of this kind, searched with one potential, a second search with twice the tries found a path more than 0.1 eV lower, or one with no barrier, in 16, where barriers averaged 0.9 eV. Three slower ones hadn't ended, and neither search can find a mechanism that wasn't among its routes.", "In our DFT code, a finer k-mesh moved barriers and reaction energies by under 0.01 eV on average (under 1%), and by 0.17 eV at most.", "Energies are electronic ones, extrapolated to no smearing, with no zero-point, thermal or entropy terms and no spin–orbit coupling. They hold for this slab and coverage, and the slab's size wasn't varied for this case."], "doubts": ["Some of these results are doubtful; see the notes after them."], "reacting_bonds": {"site_and_mechanism": "at the grafted Si", "bonds_to_form": ["Si112–O119"], "bonds_to_break": ["Si112–Cl117"]}, "outcome": "One saddle was found on the path. The path's largest rise is from the path's end to the products apart.", "values": [{"quantity": "barrier", "definition": "The energy of the saddle less that of the path's start.", "eV": {"r²SCAN+rVV10": 0.02, "CCSD(T) on a cluster": 0.11, "HSE06-D3(BJ)": 0.05, "rev-vdW-DF2": -0.04, "RPBE": 0.04, "ωB97M-V on a cluster": 0.07}, "agreement": "The slab's 3 methods with dispersion disagree on the sign, and span 0.09 eV.", "zero_point_term_to_add_eV": {"r²SCAN+rVV10": 0.01}}, {"quantity": "saddle's energy from the gas", "definition": "The energy of the saddle less that of the reactants apart. It's negative where the saddle lies below the gas's level.", "eV": {"r²SCAN+rVV10": -0.25, "CCSD(T) on a cluster": 0.09, "HSE06-D3(BJ)": -0.08, "rev-vdW-DF2": -0.42, "RPBE": 0.06, "ωB97M-V on a cluster": -0.05}, "agreement": "The slab's 3 methods with dispersion agree on the sign, and span 0.34 eV, or 136% of r²SCAN+rVV10's value. RPBE, without dispersion, has the opposite sign to r²SCAN+rVV10. CCSD(T) on a cluster has the opposite sign to r²SCAN+rVV10.", "zero_point_term_to_add_eV": {"r²SCAN+rVV10": 0.08}}, {"quantity": "reverse barrier", "definition": "The energy of the saddle less that of the path's end.", "eV": {"r²SCAN+rVV10": 0.83, "CCSD(T) on a cluster": 1.03, "HSE06-D3(BJ)": 0.84, "rev-vdW-DF2": 0.8, "RPBE": 0.72, "ωB97M-V on a cluster": 0.9}, "agreement": "The slab's 3 methods with dispersion span 0.04 eV, or 5% of r²SCAN+rVV10's value.", "zero_point_term_to_add_eV": {"r²SCAN+rVV10": -0.05}}, {"quantity": "largest rise", "definition": "Each method's own largest rise from one state to a later one, between the reactants and the products, among the states that it calculated. In r²SCAN+rVV10 it's from the path's end to the products apart.", "eV": {"r²SCAN+rVV10": 0.33, "CCSD(T) on a cluster": 0.11, "HSE06-D3(BJ)": 0.21, "rev-vdW-DF2": 0.38, "RPBE": 0.06, "ωB97M-V on a cluster": 0.16}, "agreement": "The slab's 3 methods with dispersion span 0.17 eV, or 52% of r²SCAN+rVV10's value.", "zero_point_term_to_add_eV": {"r²SCAN+rVV10": -0.02}}, {"quantity": "adsorption energy", "definition": "The energy of the path's start less that of the reactants apart. It's negative where the gas binds, before it reacts. Only places near the reacting sites were searched.", "eV": {"r²SCAN+rVV10": -0.27, "CCSD(T) on a cluster": -0.02, "HSE06-D3(BJ)": -0.12, "rev-vdW-DF2": -0.37, "RPBE": 0.02, "ωB97M-V on a cluster": -0.12}, "agreement": "The slab's 3 methods with dispersion agree on the sign, and span 0.25 eV, or 93% of r²SCAN+rVV10's value.", "zero_point_term_to_add_eV": {"r²SCAN+rVV10": 0.07}}, {"quantity": "reaction energy", "definition": "The energy of the products apart less that of the reactants apart. It's negative where the step releases energy. The surface after was relaxed from this path's end, and may not be in its lowest form.", "eV": {"r²SCAN+rVV10": -0.75, "CCSD(T) on a cluster": -0.89, "HSE06-D3(BJ)": -0.71, "rev-vdW-DF2": -0.84, "RPBE": -0.8, "ωB97M-V on a cluster": -0.8}, "agreement": "The slab's 3 methods with dispersion agree on the sign, and span 0.13 eV, or 17% of r²SCAN+rVV10's value. RPBE, without dispersion, has the same sign as r²SCAN+rVV10.", "zero_point_term_to_add_eV": {"r²SCAN+rVV10": 0.11}}, {"quantity": "reaction energy to the lowest product found", "definition": "The same equation's energy, to the lowest product of a separate search over sites and conformers, which a learned potential proposed and DFT relaxed. No path to that product was calculated. This case's series take this value. Its route or site, before it relaxed: at the grafted Si. In it Si112 is bonded to O105, O119, Cl118 and Si114; O119 is bonded to H120 and Si112.", "eV": {"r²SCAN+rVV10": -0.99, "HSE06-D3(BJ)": -0.93, "rev-vdW-DF2": -1.05, "RPBE": -1.03}, "agreement": "The slab's 3 methods with dispersion agree on the sign, and span 0.12 eV, or 12% of r²SCAN+rVV10's value. RPBE, without dispersion, has the same sign as r²SCAN+rVV10."}, {"quantity": "reaction energy before anything leaves", "definition": "The energy of the path's end less that of the reactants apart.", "eV": {"r²SCAN+rVV10": -1.08, "CCSD(T) on a cluster": -0.94, "HSE06-D3(BJ)": -0.92, "rev-vdW-DF2": -1.22, "RPBE": -0.65, "ωB97M-V on a cluster": -0.96}, "agreement": "The slab's 3 methods with dispersion agree on the sign, and span 0.30 eV, or 28% of r²SCAN+rVV10's value. RPBE, without dispersion, has the same sign as r²SCAN+rVV10.", "zero_point_term_to_add_eV": {"r²SCAN+rVV10": 0.13}}, {"quantity": "desorption energy of what leaves", "definition": "The energy of the products apart less that of the path's end. It includes the surface's relaxation afterwards, and no barrier to it was searched for.", "eV": {"r²SCAN+rVV10": 0.33, "CCSD(T) on a cluster": 0.06, "HSE06-D3(BJ)": 0.21, "rev-vdW-DF2": 0.38, "RPBE": -0.15, "ωB97M-V on a cluster": 0.16}, "agreement": "The slab's 3 methods with dispersion agree on the sign, and span 0.17 eV, or 52% of r²SCAN+rVV10's value. RPBE, without dispersion, has the opposite sign to r²SCAN+rVV10.", "zero_point_term_to_add_eV": {"r²SCAN+rVV10": -0.02}}], "rate_constants": {"about": "log₁₀ of rates in s⁻¹ over one saddle at one site, by harmonic transition-state theory. Each takes its method's energies, and r²SCAN+rVV10's quantum vibrations of the atoms that the zero-point terms cover, with those under 50 cm⁻¹ raised to that. The spread is that of the methods with dispersion. It isn't the whole error, since tunnelling, other paths, anharmonic motion and the other atoms' entropy are left out. None is given where a barrier is too low for the theory, or from a molecule that the method binds by under 3kT. They haven't been checked against measurements, and aren't rates of growth or etching.", "tables": [{"of": "From the gas over the saddle. It's for a free site and an ideal gas at 1 Torr, and holds while adsorbed molecules mostly desorb again. None is given where they would mostly fill the site.", "rates": [{"celsius": 100, "log10_per_second": {"r²SCAN+rVV10": null, "CCSD(T) on a cluster": 0.6, "HSE06-D3(BJ)": 2.9, "rev-vdW-DF2": null, "RPBE": 0.9, "ωB97M-V on a cluster": 2.5}}, {"celsius": 200, "log10_per_second": {"r²SCAN+rVV10": 4.7, "CCSD(T) on a cluster": 1.1, "HSE06-D3(BJ)": 2.8, "rev-vdW-DF2": null, "RPBE": 1.3, "ωB97M-V on a cluster": 2.6}}, {"celsius": 300, "log10_per_second": {"r²SCAN+rVV10": 4.4, "CCSD(T) on a cluster": 1.4, "HSE06-D3(BJ)": 2.8, "rev-vdW-DF2": null, "RPBE": 1.6, "ωB97M-V on a cluster": 2.6}}, {"celsius": 400, "log10_per_second": {"r²SCAN+rVV10": 4.1, "CCSD(T) on a cluster": 1.6, "HSE06-D3(BJ)": 2.9, "rev-vdW-DF2": null, "RPBE": 1.8, "ωB97M-V on a cluster": 2.7}}]}, {"of": "From the path's start over the saddle. The molecule can desorb instead, so this doesn't rank gases by how readily they react. Another stretch of the step rises by more than this barrier, so the whole step can be slower.", "rates": [{"celsius": 100, "log10_per_second": {"r²SCAN+rVV10": 11.5, "CCSD(T) on a cluster": null, "HSE06-D3(BJ)": null, "rev-vdW-DF2": null, "RPBE": null, "ωB97M-V on a cluster": null}}, {"celsius": 200, "log10_per_second": {"r²SCAN+rVV10": 11.6, "CCSD(T) on a cluster": null, "HSE06-D3(BJ)": null, "rev-vdW-DF2": null, "RPBE": null, "ωB97M-V on a cluster": null}}, {"celsius": 300, "log10_per_second": {"r²SCAN+rVV10": 11.6, "CCSD(T) on a cluster": null, "HSE06-D3(BJ)": null, "rev-vdW-DF2": null, "RPBE": null, "ωB97M-V on a cluster": null}}, {"celsius": 400, "log10_per_second": {"r²SCAN+rVV10": 11.6, "CCSD(T) on a cluster": null, "HSE06-D3(BJ)": null, "rev-vdW-DF2": null, "RPBE": null, "ωB97M-V on a cluster": null}}]}, {"of": "Backwards from the path's end over the saddle. The molecule can desorb instead, so this doesn't rank gases by how readily they react.", "rates": [{"celsius": 100, "log10_per_second": {"r²SCAN+rVV10": 1.7, "CCSD(T) on a cluster": null, "HSE06-D3(BJ)": 1.5, "rev-vdW-DF2": 2.0, "RPBE": null, "ωB97M-V on a cluster": 0.7}}, {"celsius": 200, "log10_per_second": {"r²SCAN+rVV10": 4.0, "CCSD(T) on a cluster": null, "HSE06-D3(BJ)": 3.8, "rev-vdW-DF2": 4.2, "RPBE": null, "ωB97M-V on a cluster": 3.2}}, {"celsius": 300, "log10_per_second": {"r²SCAN+rVV10": 5.5, "CCSD(T) on a cluster": null, "HSE06-D3(BJ)": 5.4, "rev-vdW-DF2": 5.7, "RPBE": null, "ωB97M-V on a cluster": null}}, {"celsius": 400, "log10_per_second": {"r²SCAN+rVV10": 6.5, "CCSD(T) on a cluster": null, "HSE06-D3(BJ)": 6.4, "rev-vdW-DF2": 6.7, "RPBE": null, "ωB97M-V on a cluster": null}}]}]}, "notes": ["In the potential, 5 of the 13 paths that were found reached the product with no saddle.", "HSE06-D3(BJ)'s exact exchange is on VASP's coarser grid (PRECFOCK = Fast). "], "states": {"about": "All of these are r²SCAN+rVV10's, unless a key names another method. An atom's number is its place in the cell, and a bonded neighbour is any atom within about 1.3 times the sum of the covalent radii, which at a saddle can be a mere contact. Energies count from the surface before the step, with any arriving gas far away. An imaginary wavenumber is from DFT's curvature along a direction that the optimiser's model gave, so its size is roughly a lower limit. Stiff vibrations are the harmonic ones above 1300 cm⁻¹, of the atoms around the reacting bonds alone. An atom's moment is that within its Voronoi cell. A slab's gap and edges are those of the whole thin slab at its k-points, surface states and underside included, so they aren't the material's own. Where a molecule has no bound empty level, its LUMO is a state of its box. The dipole is the whole cell's, and is positive where its positive end is on top. Bader's charges are from VASP's smooth valence density, in basins that critic2 found, and in tests lay up to 0.23 e from those of our DFT code (about 6% of Si's, and 10% of H's). ", "in_order": [{"state": "the surface before the step", "is": "a minimum", "lengths_Å": {"Si112–Cl117": 2.03}, "bonded_neighbours_Å": {"Si112": "O105 1.61, Cl117 2.03, Cl118 2.05, Si114 2.34", "Cl117": "Si112 2.03"}, "bader_charges_e": {"Si112": 2.3, "Cl117": -0.73}, "gap_eV": {"r²SCAN+rVV10": 6.01, "HSE06-D3(BJ)": 6.8}, "band_edges_from_the_vacuum_eV": {"r²SCAN+rVV10": {"highest_filled": -7.78, "lowest_empty": -1.76}, "HSE06-D3(BJ)": {"highest_filled": -8.32, "lowest_empty": -1.52}}, "dipole_e_Å": -0.11}, {"state": "the arriving gas", "is": "a molecule of HO", "stiff_vibrations_per_cm": [3693], "bonded_neighbours_Å": {"O119": "H120 0.97"}, "bader_charges_e": {"O119": -0.61}, "moments_muB": {"molecule": 1.0, "O119": 0.95}, "homo_lumo_gap_eV": {"r²SCAN+rVV10": 2.33, "HSE06-D3(BJ)": 4.09}}, {"state": "the path's start", "is": "a minimum", "energy_eV": -0.27, "lengths_Å": {"Si112–O119": 2.7, "Si112–Cl117": 2.06}, "stiff_vibrations_per_cm": [3684], "bonded_neighbours_Å": {"Si112": "O105 1.62, Cl118 2.04, Cl117 2.06, Si114 2.33", "Cl117": "Si112 2.06", "O119": "H120 0.97"}, "bader_charges_e": {"Si112": 2.35, "Cl117": -0.63, "O119": -0.76, "sum over the atoms from the gas": -0.11}, "moments_muB": {"cell": 1.0, "O119": 0.81, "Cl117": 0.14}, "gap_eV": {"r²SCAN+rVV10": 2.12, "HSE06-D3(BJ)": 3.34}, "dipole_e_Å": -0.08}, {"state": "the saddle", "is": "a saddle", "energy_eV": -0.25, "lengths_Å": {"Si112–O119": 2.36, "Si112–Cl117": 2.08}, "angles_deg": {"Cl117–Si112–O119": 66}, "stiff_vibrations_per_cm": [3670], "bonded_neighbours_Å": {"Si112": "O105 1.63, Cl118 2.04, Cl117 2.08, Si114 2.33", "Cl117": "Si112 2.08", "O119": "H120 0.97"}, "bader_charges_e": {"Si112": 2.37, "Cl117": -0.58, "O119": -0.81}, "moments_muB": {"cell": 1.0, "O119": 0.74, "Cl117": 0.22}, "gap_eV": {"r²SCAN+rVV10": 1.9, "HSE06-D3(BJ)": 3.07}, "dipole_e_Å": -0.04}, {"state": "the path's end", "is": "a minimum", "energy_eV": -1.08, "lengths_Å": {"Si112–O119": 1.65, "Si112–Cl117": 3.2}, "stiff_vibrations_per_cm": [3805], "bonded_neighbours_Å": {"Si112": "O105 1.60, O119 1.65, Cl118 2.06, Si114 2.35", "Cl117": "none", "O119": "H120 0.96, Si112 1.65"}, "bader_charges_e": {"Si112": 2.42, "Cl117": -0.12, "O119": -1.35}, "moments_muB": {"cell": 1.0, "Cl117": 0.81, "O119": 0.17}, "gap_eV": {"r²SCAN+rVV10": 1.53, "HSE06-D3(BJ)": 2.64}, "dipole_e_Å": 0.13}, {"state": "the surface after the step", "is": "a minimum", "lengths_Å": {"Si112–O119": 1.62}, "stiff_vibrations_per_cm": [3859], "bonded_neighbours_Å": {"Si112": "O105 1.61, O119 1.62, Cl118 2.06, Si114 2.34", "O119": "H120 0.96, Si112 1.62"}, "bader_charges_e": {"Si112": 2.47, "O119": -1.46}, "gap_eV": {"r²SCAN+rVV10": 6.05, "HSE06-D3(BJ)": 6.81}, "band_edges_from_the_vacuum_eV": {"r²SCAN+rVV10": {"highest_filled": -7.5, "lowest_empty": -1.44}, "HSE06-D3(BJ)": {"highest_filled": -8.07, "lowest_empty": -1.26}}, "dipole_e_Å": 0.14}, {"state": "the leaving gas", "is": "an atom of Cl", "bonded_neighbours_Å": {"Cl117": "none"}, "bader_charges_e": {"Cl117": 0.0}, "moments_muB": {"molecule": 1.0, "Cl117": 1.0}}]}, "structures": {"about": "Positions in Å of the reacting groups and the atoms that hold them, with the vacuum along +z. The slab is periodic in its plane, so two bonded atoms may be printed a cell apart. The minima and saddles are r²SCAN+rVV10's.", "the path's start": "O105 4.85 11.66 14.21; Si112 5.35 11.75 15.75; Si114 5.76 13.97 16.33; Cl117 7.01 10.53 15.88; Cl118 3.84 10.98 16.88; O119 6.80 11.90 18.02; H120 7.73 12.17 17.94", "the saddle": "O105 4.85 11.67 14.23; Si112 5.32 11.76 15.79; Si114 5.73 14.00 16.26; Cl117 6.95 10.46 15.81; Cl118 3.72 11.00 16.80; O119 6.42 11.63 17.87; H120 7.29 12.06 17.89", "the path's end": "O105 4.96 11.60 14.18; Si112 5.14 11.90 15.75; Si114 5.81 14.09 16.26; Cl117 8.28 11.34 15.44; Cl118 3.29 11.76 16.63; O119 6.05 10.66 16.35; H120 6.36 10.72 17.26"}, "notes_on_the_results": {"doubts": ["One of the potential's lowest adsorbed complexes reacted as DFT relaxed it, by this step or another, so there may be a way with no barrier, or a deeper well before the saddle."]}, "run_times": ["search for the lowest product with the learned potential PET-MAD and D3(BJ), 2 runs (120 atoms): 408 to 562 s each on 16 vCPUs (AMD EPYC, Intel Xeon).", "first guesses at the step's saddles with the learned potential PET-MAD and D3(BJ) (120 atoms): 309 s on 16 vCPUs (AMD EPYC).", "relaxations with a learned potential, and not DFT (118 atoms): 37 s on one shared H100.", "checks of the proposed structures with the learned potential PET-MAD and D3(BJ) (120 atoms): 36 s on 8 vCPUs (Intel Xeon).", "search for the step's paths with the learned potential PET-MAD and D3(BJ) (120 atoms): 5,826 s on 16 vCPUs (AMD EPYC).", "single points of a molecule or a capped cluster in HSE06-D3(BJ), ωB97M-V, r²SCAN+rVV10, in a triple-zeta basis, in PySCF, 7 runs (1 to 11 atoms): 10 to 233 s each on 8 vCPUs (AMD EPYC, Intel Xeon).", "CCSD(T) of a molecule or a capped cluster in a triple-zeta basis, with MP2 in a quadruple-zeta one, in PySCF, 4 runs (1 to 10 atoms): 10 to 59 s each on 8 vCPUs (AMD EPYC, Intel Xeon).", "CCSD(T) of a molecule or a capped cluster in a triple-zeta basis, with MP2 in a quadruple-zeta one, in PySCF, 3 runs (11 atoms): 440 to 698 s each on 16 vCPUs (AMD EPYC, Intel Xeon)."]}